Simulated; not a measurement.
{"material": "A free film of polar orthorhombic (Pca2₁) ZrO2 with (011) faces, 8 layers of cations thick, at its crystal's own lattice, with 2 × (OH⁻ added on the polarisation's positive face and H⁺ added on its negative one) in the cell", "series": ["A free film of polar orthorhombic (Pca2₁) ZrO2 with (011) faces, 8 layers of cations thick, at its crystal's own lattice. What changes is what cancels the polarisation's bound charge.", "A free film of polar orthorhombic (Pca2₁) ZrO2 with (011) faces, 8 layers of cations thick, at its crystal's own lattice, with n × (OH⁻ added on the polarisation's positive face and H⁺ added on its negative one) in the cell. What changes is the number n.", "A free film of a compound in the phase polar orthorhombic (Pca2₁) with (011) faces, 8 layers of cations thick, at its crystal's own lattice, with 2 × (OH⁻ added on the polarisation's positive face and H⁺ added on its negative one) in the cell. What changes is the compound."], "method": "Plane-wave PAW DFT in VASP 6.6.1, with static nuclei and a 600 eV cutoff, on a neutral periodic film of Zr16O34H4 with 14 Å of vacuum and a dipole correction. It was cut from the crystal's r²SCAN+rVV10 structure (indexed on a cell of 5.273, 5.062 and 5.085 Å at 90.0°, 90.0° and 90.0°), with a face of 5.273 × 7.175 Å at 90.0°. Energies are on a 2×1 k-mesh that is shifted off Γ. Levels are on a 2×2 one with Γ, which can miss a band's edge, and so are HSE06's energies, as differences from r²SCAN+rVV10's. One-shot HSE06 is HSE06's energy and levels on r²SCAN+rVV10's orbitals, without self-consistency. There is no vibrational energy, substrate or electrode. The learned potential PET-MAD, with an electrostatic term of ours, relaxed 882 arrangements of a face on 1 cut of the crystal, with the inside held, and then 48 whole films. It also relaxed 6 starts made from the forms that like films take at another thickness or strain, in a smaller cell or in a like compound. With steps from PET-MAD, r²SCAN+rVV10 relaxed 5 structures, and this is the lowest that keeps the phase. The others ended -0.10, +0.16, +0.20 and +0.38 eV from it. No larger cell was searched, and no other phase unless this film or a like one fell into it. Every atom was free, with no symmetry. The other functionals' values are single points on that structure and on its crystal's. By our own marks, a film keeps its phase if at most a twentieth of its middle layers' bonds break, as few are new, and as vectors they lie within 0.35 Å of the crystal's on average. A bond that moves by over 1.2 Å counts as broken.", "known_errors": ["We have no measured energy for this sort of ending.", "The crystals' ionisation energies in HSE06, one-shot or self-consistent, against 9 from photoemission on oxides and GaN: 7% off on average (our mark is 10%), and 3 are too large in size; the changes between them are 71% off (mark 50%), and 24 of 27 go the right way. This missed our marks.", "A search with twice the effort, from another seed, found a lower form, by over 0.02 J/m², in 3 of 34 films with an ending or moved ions that keep their phase. The largest gain was 0.09 J/m², or 8% of their mean surface energy.", "The records give the forms so found, but a film with no such start may have missed as much.", "With hydrogen on the faces, the levels depend on which of several nearly tied arrangements is lowest. In 33 of our first 94 watered films with several forms, those within 0.1 eV of each other differed by over 0.5 eV in the vacuum's step, and by up to 1.9 eV, or 30% of an ionisation energy.", "In PBEsol, Quantum ESPRESSO's energies for each area differ from VASP's by 1.1% on average, in 82 of our bare films.", "On average over the 319 of our bare ZrO2 films that had both, one-shot HSE06 differs from self-consistent HSE06 by 0.2% in the energy for each area, +0.05 eV (+0.6%) in the ionisation energy and +0.12 eV (+2.4%) in the gap."], "doubts": ["Some of these results are doubtful; see the notes after them."], "thickness_at_the_crystal's_density_nm": 1.43, "r²SCAN+rVV10_phase": "Of the 81 bonds that its middle has as cut, it has broken 3, and it has made 1 new. As vectors they lie 0.32 Å from the crystal's. The coordination there is 6.8. So it keeps its phase. It is only metastable, as another film that was found lies 0.10 eV a cell (6 meV per cation) lower in r²SCAN+rVV10, at the same lattice. Of the 81 bonds that that one's middle has as cut, it has broken 16, and it has made 3 new. As vectors they lie 0.57 Å from the crystal's. The coordination there is 6.3. So it has left its phase, as it was cut. Of the compound's crystals that we calculated, each turned and strained to fit, the nearest to its middle is monoclinic (P2₁/c), with the atoms a root-mean-square 0.24 Å off, and the next is non-polar orthorhombic (Pbcn), at 0.29 Å. That is no close fit.", "energies": {"about": "The film's energy over that of its crystal and the gases, for the area of its two faces, so it's their mean. The cell takes up 2 H2O, as free molecules at 0 K.", "excess_energy_J_per_m2": {"r²SCAN+rVV10": 1.111, "r²SCAN": 0.977, "PBEsol": 0.9, "LDA": 0.922, "one-shot HSE06": 0.998, "HSE06": 0.995, "spread_as_percent_of_the_main_value": 19}, "the_compound's_usual_phase": "monoclinic (P2₁/c)", "the_film's_energy_over_that_phase's_crystal_and_the_gases_meV_per_cation": {"r²SCAN+rVV10": 362.6, "r²SCAN": 338.5, "PBEsol": 317.9, "LDA": 312.3, "one-shot HSE06": 356.9, "HSE06": 356.5}, "its_own_crystal's_part_of_that_meV_per_cation": {"r²SCAN+rVV10": 34.8, "r²SCAN": 50.0, "PBEsol": 52.3, "LDA": 40.1, "one-shot HSE06": 62.4, "HSE06": 62.7}, "energy_of_the_change_from_the_bare_film_eV": {"for": "each pair of charges", "r²SCAN+rVV10": -1.952, "r²SCAN": -1.683, "PBEsol": -1.59, "LDA": -2.078, "one-shot HSE06": -1.345, "HSE06": -1.346, "methods_agree_on_the_sign": "yes"}}, "r²SCAN+rVV10_stress": {"about": "The film's stress beyond its crystal's, as the mean of its two faces. It's positive where a face would shrink, and x is along the cell's first axis.", "excess_stress_N_per_m": {"xx": -1.56, "yy": 3.5, "xy": -0.18}}, "r²SCAN+rVV10_polarisation": {"the_crystal's_bound_charge_by_formal_charges": "0.91 e on each face of the cell (39 μC/cm²), positive on the bottom", "opposite_charge_of_the_moved_ions_e": 2}, "levels_eV": {"the_top's_vacuum_over_the_bottom's": {"r²SCAN+rVV10": -0.56, "r²SCAN": -0.56, "PBEsol": -0.51, "LDA": -0.51, "HSE06": -0.62}, "about_the_edges": "Against the vacuum beside each face. The film's own edges are its last filled and first empty levels, wherever in the film they lie. The crystal's edges are those of the bulk, placed by the mean potential at the middle layers' cations, so they leave out surface states and confinement.", "the_film's_own_edges": {"r²SCAN+rVV10": {"top": {"ionisation_energy": 5.28, "electron_affinity": 1.49}, "bottom": {"ionisation_energy": 5.84, "electron_affinity": 2.05}, "gap": 3.79}, "one-shot HSE06": {"top": {"ionisation_energy": 5.99, "electron_affinity": 1.07}, "bottom": {"ionisation_energy": 6.55, "electron_affinity": 1.63}, "gap": 4.92}, "HSE06": {"top": {"ionisation_energy": 5.79, "electron_affinity": 1.12}, "bottom": {"ionisation_energy": 6.41, "electron_affinity": 1.75}, "gap": 4.67}}, "the_crystal's_edges": {"r²SCAN+rVV10": {"top": {"ionisation_energy": 5.3, "electron_affinity": 0.92}, "bottom": {"ionisation_energy": 5.86, "electron_affinity": 1.48}, "gap": 4.38}, "one-shot HSE06": {"top": {"ionisation_energy": 6.05, "electron_affinity": 0.44}, "bottom": {"ionisation_energy": 6.61, "electron_affinity": 1.0}, "gap": 5.61}, "HSE06": {"top": {"ionisation_energy": 5.87, "electron_affinity": 0.37}, "bottom": {"ionisation_energy": 6.49, "electron_affinity": 0.99}, "gap": 5.5}}, "change_in_the_crystal's_ionisation_energy_from_the_bare_film_as_the_faces'_mean": {"r²SCAN+rVV10": -0.61, "one-shot HSE06": -0.61, "HSE06": -0.71, "methods_agree_on_the_sign": "yes"}}, "r²SCAN+rVV10_structure": {"about": "Coordinations are Hoppe's effective ones, with their weighted bond lengths. An anion's charge is Bader's, with its hydrogens'. A face's anions are those down to 1.2 Å under its outer layer of cations.", "space_group_within_0.05_A": "P1", "its_cut_leaves_two_like_faces": false, "the_crystal": {"coordination": 6.8, "bond_A": 2.148, "bader_charge_e": 2.68, "anions": ["4 O on 3 cations at 2.12 Å, -1.33 e", "4 O on 4 cations at 2.19 Å, -1.35 e"]}, "layers_of_cations_from_the_top": {"coordination": [4.9, 6.4, 6.7, 6.9, 6.9, 6.6, 6.6, 5.4], "bond_A": [2.074, 2.141, 2.152, 2.161, 2.159, 2.146, 2.143, 2.095], "bader_charge_e": [2.61, 2.67, 2.67, 2.68, 2.68, 2.67, 2.68, 2.62]}, "spacings_between_them_A": [1.755, 1.81, 1.727, 1.731, 1.708, 1.845, 1.53], "their_changes_from_the_crystal's_percent": [-2.1, 0.9, -3.7, -3.5, -4.8, 2.8, -14.7], "each_face's_anions_and_any_foreign_ones_inside": {"top": ["1 O on 2 cations at 2.04 Å, -1.30 e", "2 O on 3 cations at 2.15 Å, -1.32 e", "1 OH on 2 cations at 2.22 Å, -0.73 e", "1 OH on 3 cations at 2.38 Å, -0.75 e"], "bottom": ["3 O on 3 cations at 2.12 Å, -1.30 e", "2 OH on 2 cations at 2.28 Å, -0.73 e"]}, "cell_A": [[5.273, 0.0, 0.0], [0.0, 7.175, 0.0], [0.0, 0.0, 28.2]], "fractional_positions": {"O": "0.3875 0.9828 0.7509; 0.2949 0.5120 0.7336; 0.8715 0.8998 0.7302; 0.7715 0.4731 0.7290; 0.1224 0.2248 0.6874; 0.2417 0.7715 0.6681; 0.6314 0.1498 0.6672; 0.7362 0.7235 0.6569; 0.3804 0.4707 0.6276; 0.8798 0.3854 0.6063; 0.2549 0.0272 0.6055; 0.7586 0.9777 0.5923; 0.1052 0.7112 0.5706; 0.6134 0.6111 0.5438; 0.2520 0.2755 0.5413; 0.7458 0.2272 0.5289; 0.4031 0.9346 0.5170; 0.9028 0.8366 0.4846; 0.2496 0.5231 0.4784; 0.7581 0.4721 0.4652; 0.1039 0.1603 0.4582; 0.6067 0.0560 0.4306; 0.2591 0.7720 0.4165; 0.7473 0.7194 0.4024; 0.3872 0.3782 0.3985; 0.8888 0.3155 0.3650; 0.2387 0.0224 0.3526; 0.1198 0.6293 0.3411; 0.7418 0.9792 0.3400; 0.5947 0.5346 0.3145; 0.2392 0.2758 0.2874; 0.3760 0.8680 0.2743; 0.7694 0.2273 0.2733; 0.9097 0.7555 0.2550", "H": "0.0185 0.9180 0.7504; 0.9247 0.4717 0.7483; 0.3286 0.7722 0.2521; 0.7297 0.7734 0.2491", "Zr": "0.4500 0.2365 0.7224; 0.5195 0.7406 0.7195; 0.0420 0.5047 0.6618; 0.9663 0.9847 0.6557; 0.4628 0.7586 0.5962; 0.5340 0.2409 0.5929; 0.0389 0.0083 0.5349; 0.9700 0.4893 0.5317; 0.4685 0.2579 0.4728; 0.5377 0.7396 0.4711; 0.0388 0.5080 0.4120; 0.9631 0.9821 0.4107; 0.4671 0.7633 0.3512; 0.5207 0.2444 0.3408; 0.9496 0.4767 0.2925; 0.0244 0.0274 0.2908"}}, "notes_on_the_results": {"doubts": ["By formal charges, the crystal's polarisation and any moved ions leave over 11 μC/cm² on each face. So its energy and stress include those of the field and the changed polarisation throughout it, and aren't its faces' own.", "The bare film that its change counts from is only metastable, 0.37 J/m² over one that has left the phase, in r²SCAN+rVV10.", "It seems to have split into two opposed polar domains, so no shift is given.", "No barrier towards the lower film was calculated, so this one may only rest on a shoulder on the way there."]}, "run_times": ["a crystal's r²SCAN+rVV10 relaxation in VASP, with steps from PET-MAD, 10 runs (12 to 24 atoms): 274 to 1,537 s each on 16 vCPUs (AMD EPYC, Intel Xeon).", "a search of the faces with the learned potential PET-MAD, 5 runs (48 to 54 atoms): 338 to 657 s each on 16 vCPUs (AMD EPYC, Intel Xeon).", "a film's r²SCAN+rVV10 relaxation in VASP, with steps from PET-MAD, 11 runs (48 to 54 atoms): 503 to 2,291 s each on 16 vCPUs (AMD EPYC, Intel Xeon).", "relaxations with the learned potential PET-MAD, 3 runs (48 to 54 atoms): 46 to 70 s each on 8 vCPUs (AMD EPYC, Intel Xeon).", "a film's single points in VASP, in r²SCAN+rVV10, r²SCAN, PBEsol and the LDA, with Bader's charges by critic2, 2 runs (48 to 54 atoms): 622 to 962 s each on 16 vCPUs (AMD EPYC, Intel Xeon).", "a film's one-shot HSE06 single point in VASP, after one in r²SCAN+rVV10, 2 runs (48 to 54 atoms): 748 to 1,273 s each on 16 vCPUs (AMD EPYC, Intel Xeon).", "a film's HSE06 single point in VASP, after one in r²SCAN+rVV10, 2 runs (48 to 54 atoms): 6,086 to 6,466 s each on 32 vCPUs (AMD EPYC).", "a crystal's single points in VASP, in r²SCAN+rVV10, r²SCAN, PBEsol and the LDA, with Bader's charges by critic2 (12 atoms): 174 s on 8 vCPUs (AMD EPYC).", "a crystal's one-shot HSE06 single point in VASP, after one in r²SCAN+rVV10, 3 runs (12 atoms): 171 to 197 s each on 8 vCPUs (AMD EPYC).", "a crystal's HSE06 single point in VASP, after one in r²SCAN+rVV10, 3 runs (12 atoms): 850 to 1,197 s each on 32 vCPUs (AMD EPYC).", "a crystal's single points in VASP, in r²SCAN+rVV10, r²SCAN, PBEsol and the LDA, with Bader's charges by critic2, 2 runs (12 atoms): 179 to 240 s each on 16 vCPUs (AMD EPYC).", "a crystal's r²SCAN+rVV10 relaxation in VASP, with steps from PET-MAD, 2 runs (12 atoms): 330 to 446 s each on 8 vCPUs (Intel Xeon).", "a molecule's r²SCAN+rVV10 relaxation in VASP, and its single points in the other functionals (3 atoms): 457 s on 16 vCPUs (AMD EPYC)."]}